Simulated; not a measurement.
{"formula": "Sc2S3", "space_group": "Fddd", "property": "barrier to an ion's migration", "of": {"ion": "Sc", "charge": 3, "mechanism": "vacancy", "path": "the easiest that leads in all three directions"}, "method": {"name": "r²SCAN in a supercell, on paths from nudged elastic bands in the learned potential PET-MAD", "program": "The DFT code, with UPET 0.3.1 and ASE 3.30 for the paths"}, "notes": ["The barrier is the least energy, above the lowest form of one isolated vacancy, at which the hops that were found join into one network in three directions. The energy to make the vacancy, its binding to other defects, and zero-point motion are left out.", "The supercell has 60 atoms and repeats every 10.4 Å, with the crystal's lattice held. The vacancy is made by removing Sc³⁺, against a uniform background charge, so no polaron goes with it. A real vacancy may take a lower charge than that.", "The potential's own values and the size corrections come from structures that the learned potential PET-MAD relaxed and DFT didn't. The potential was trained on r²SCAN, and has no notion of charge.", "Each energy has its own size correction, for the strain between the defect and its periodic copies, which the potential finds in a cell of 240 atoms. By a sum over point charges, the charge's interaction with its copies makes the barrier too high by about 1.2 eV divided by the static permittivity, which wasn't calculated.", "An element's sites are numbered in the order in which the structure lists them.", "Fixed settings of the search for hops, unless a run says otherwise: BFGS relaxes the defect's forms to 0.015 eV/Å or for 150 steps, whichever comes first. A band starts with 5 to 9 images between its ends, and has springs of 1 eV/Å² and the improved tangent. FIRE moves it to 0.3 eV/Å or for 25 steps, and then, with its top image climbing and looser limits for the others, to 0.04 eV/Å or for 80 steps. A band that passes a resting place is split there. A top image that hasn't settled is then moved on its own, by BFGS. A hop is given up if its ends relax to other places, if over 0.12 eV/Å is left on its top image, or if an atom jumps over 2.2 Å between images. In a larger cell BFGS relaxes each form and saddle to 0.01 eV/Å or for 110 steps, with a saddle kept from moving along its band. Any band still running 120 minutes into the search is stopped, and so is any relaxation at 180 minutes.", "Fixed settings of DFT's correction of a hop: it takes up to 10 quasi-Newton steps, which start from the potential's force constants and move no atom over 0.2 Å. They end once the next is predicted to change the energy by under 0.02 eV, or 0.06 after the last that is allowed, and that change is added. A saddle whose first forces reach 0.15 eV/Å (rms) is also tested by a step off it, if any step is left.", "The remaining notes are on the crystal's structure and ground state.", "The gap in r²SCAN is typically 20 to 30% too narrow, by our tests."], "caution": "Some of these results are doubtful; see the notes after them.", "structure": {"origin_choice": 2, "cell": {"a": 7.414, "b": 10.418, "c": 22.121}, "sites": [["Sc", "16g", 0.125, 0.125, 0.0414], ["Sc", "16g", 0.125, 0.125, 0.3775], ["S", "16e", 0.3654, 0.125, 0.125], ["S", "32h", 0.1166, 0.3702, 0.2056]], "relaxed_in": "r²SCAN", "starting_structure": "a calculated one from the Materials Project"}, "values": {"barrier_in_all_three_directions_eV": 1.89, "hops_calculated_in_DFT": [{"between": "Sc2 and Sc1", "length_Å": 3.74, "direction": "along c", "saddle_above_the_lowest_form_eV": 1.89}], "neighbours_of_the_moving_ion": {"at_the_limiting_saddle": "4 S at 2.38 to 2.73 Å and 1 Sc at 3.08 Å", "nearest_other_atom_there": "S at 3.41 Å", "nearest_S_there_had_they_not_moved": "1.79 to 3.04 Å", "nearest_S_when_it_is_on_its_lattice_site": "6 at 2.56 to 2.61 Å"}, "size_correction_in_the_barrier_eV": 0.01, "by_the_learned_potential_alone": {"barrier_in_all_three_directions_eV": 1.8, "energies_along_the_limiting_hop_without_size_correction_eV": [0.0, 0.3, 1.0, 1.62, 1.79, 1.64, 1.07, 0.49, 0.23], "limiting_hop_bows_by_Å": 0.4}}, "ground_state": {"method": "r²SCAN", "program": "dft", "energy_above_hull_meV_per_atom": 0, "magnetic_order": "none"}, "notes_on_the_results": {"notes": ["As the potential relaxes it, without DFT, the vacancy is lowest at Sc2. It is 0.32 eV higher at Sc1.", "The path also needs 1 other kind of hop, with a lower saddle, which this calculation left to the potential.", "On the potential's vacancy and saddle, r²SCAN found forces of 0.11 eV/Å (rms). Relaxing them in r²SCAN moved atoms by up to 0.33 Å. That took 1 step for the vacancy and 2 steps for the saddle.", "The easiest path, which crosses the crystal along a, takes 1.12 eV, by a calculation that rests partly on structures which only the potential relaxed.", "In the supercell the potential has 1.09 eV for the saddle that limits its own easiest path, and on the same structures, with no atom moved, a second potential, PET-OMat, has 1.09 eV.", "The search follows a limited number of forms and hops, and can miss a lower path. Of 8 candidate hops, all were followed to a saddle."]}, "run_times": {"this_property": ["The learned potential PET-MAD, relaxations and nudged elastic bands for a vacancy's hops (59 atoms, at least 8 paths, minima and saddles relaxed again with 239 atoms): 16 min on 16 vCPUs (AMD EPYC).", "The learned potential PET-MAD, finite-difference Hessian to precondition DFT's steps, 2 runs (59 atoms): 35 to 42 s each on 4 vCPUs (AMD EPYC).", "r²SCAN single point, 5 runs (59 atoms, 1 k-point, charged cell): 14 to 20 s each on 4 vCPUs (AMD EPYC), summing to 85 s.", "Together these used 4.4 vCPU-hours."]}}